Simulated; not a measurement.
{"formula": "Na4Zr2Ge3O12", "space_group": "R-3c", "property": "large polarons", "method": {"name": "r²SCAN, by Fröhlich's model and Feynman's solution of it, from the band masses, the Born charges and the vibrations at Γ", "program": "dft", "known_error": "In our tests on six simple semiconductors and halides, the electrons' coupling lay within 20% of the value that follows from measurements in five (listed by Devreese, arXiv:cond-mat/0004497) and was half of it in CuCl (whose measured phonon we took from memory), and holes, edges of d or f bands and compounds of Pb, Bi or Po weren't tested."}, "notes": ["Masses are in electron masses, at the polar phonons' energy from each band edge, and α is the Fröhlich coupling. The model leaves out short-range forces, which can trap a carrier whatever its α.", "The remaining notes are on the crystal's structure and ground state.", "The gap in r²SCAN is typically 20 to 30% too narrow, by our tests."], "caution": "Some of these results are doubtful; see the notes after them.", "structure": {"cell": {"a": 9.502, "c": 22.302}, "sites": [["Na", "6b", 0, 0, 0], ["Na", "18e", 0.3794, 0, 0.25], ["Zr", "12c", 0, 0, 0.1438], ["Ge", "18e", 0.7044, 0, 0.25], ["O", "36f", 0.0141, 0.1962, 0.6864], ["O", "36f", 0.0182, 0.1784, 0.4192]], "relaxed_in": "r²SCAN", "starting_structure": "a calculated one from the Materials Project"}, "values": {"electron_frohlich_coupling": 2.65, "electron_polaron_binding_meV": 169, "electron_polaron_mass_m_e": 0.84, "hole_frohlich_coupling": 6.2, "hole_polaron_binding_meV": null, "hole_polaron_mass_m_e": null, "mean_longitudinal_polar_phonon_meV": 61}, "ground_state": {"method": "r²SCAN", "program": "dft", "energy_above_hull_meV_per_atom": 14, "magnetic_order": "none"}, "notes_on_the_results": {"notes": ["ε∞ is 3.12 and ε₀ is 12.9, and 1/ε∞ − 1/ε₀, as a mean over directions, is 0.243. The longitudinal polar modes that screen most lie between 26 and 115 meV. One mean stands for them only roughly.", "Electrons, at Γ: the conductivity mass is 0.49, and α uses ⟨√m⟩² = 0.49. Summed over the polar modes, α is 2.65, and with a mean phonon of 61 meV the length √(ħ/2mω) is 11.2 Å. The polaron is bound by 169 meV, and its mass is 0.84.", "Holes, at Γ: the conductivity mass is 2.4, and α uses ⟨√m⟩² = 2.6. Summed over the polar modes, α is 6.20, and with a mean phonon of 61 meV the length √(ħ/2mω) is 4.9 Å. The polaron is bound by 426 meV, and its mass is 33. With the band's anisotropy, the coupling is taken to add to the polaron's mass as α = 6.91 would in a round band. By direction and band, the masses run from about 1.8 to 6.3 or more, so one mass stands for them only roughly. The polaron's binding and mass count as no value, since so strongly coupled a carrier may well trap itself and hop, which a large polaron's model doesn't describe.", "The lowest vibration at Γ, at 18 cm⁻¹, is too near zero to tell whether the crystal would distort.", "The remaining notes are on the crystal's structure and ground state.", "The crystal's relaxation began in space group R-3 with 42 atoms in the primitive cell, and ended within 0.03 Å of the higher symmetry of space group R-3c."]}, "run_times": {"this_property": ["r²SCAN DFPT Γ-point phonons, permittivity and Born charges with their ground state (42 atoms, 16 k-points, further k-points of its own for the field's response): 2.9 min on 16 vCPUs (Intel Xeon).", "r²SCAN single point with band energies (42 atoms, 16 k-points, bands at 77 k-points): 53 s on 16 vCPUs (Intel Xeon).", "Together these used 60 vCPU-minutes."]}}